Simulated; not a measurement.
{"property": "cleavage", "host": "Ni2Al3", "host_structure": "D5₁₃", "plane": "(1 1 -2 0)", "series": ["The cleavage of D5₁₃ Ni2Al3", "The cleavage of D5₁₃ crystals on (1 1 -2 0)"], "definition": "The work of separation is the energy to part the crystal at a cut, per unit area, and so is the sum of the two new faces' energies. The rigid one moves the two sides apart with no atom relaxed, and the traction is its slope with the opening. The cut is the one with the lowest relaxed work that was found in the plane's own cell, and the lowest work also counts any wider cell that was searched. Griffith's toughness is the stress intensity at which a sharp mode-I crack on this plane releases the lowest work, by anisotropic elasticity in plane strain. It is given as a range over the directions of the crack's front. It leaves out lattice trapping and plastic flow, so a ductile metal's real toughness is far higher. The z axis is the plane's normal, so a slab's upper face is (1 1 -2 0).", "method": "r²SCAN in VASP 6.6.1 (a patched build), on 40 atoms that are 16.0 Å thick, in a cell of 4.86 × 6.93 Å, with about 12.5 Å of vacuum once they're apart. The learned potential PET-MAD ranked 10 cuts of the plane's own cell, and searched the lowest for other forms, in 162 relaxations from shakes and bursts of heat. No wider cell was searched. r²SCAN then relaxed the starts that are listed, and every value and structure here is DFT's. No atom was added or removed, and a reconstruction of a longer period would be missed. Proposed forms in which a layer peels off were left out, since in a metastable crystal they begin another phase. So were clean faces on which the search's heat or hard shakes had put an atom on another element's site, or sunk one metal below another, which takes diffusion. The slab's middle, with 10 of its atoms, was held as in the crystal. The rest was relaxed on 16 k-points, and the energy is on 48 k-points, with Methfessel–Paxton smearing of 0.2 eV and, where its faces differ, a dipole correction. A relaxation had that only if the slab has a gap and its two vacuum levels differ by over 1 eV. The closed cell has the same points in the plane, and its cut was opened by lengthening its third vector, with fewer points along that as it opens, which can move the curve's tail by up to 3% of the work. All values are from plane waves to 600 eV and the PAW datasets Ni_sv_GW and Al. Stresses were corrected for the basis's Pulay stress. Moments, parallel on each face, were tried on any d elements among the atoms that lose bonds. A magnetic state is given if it's over 4 meV lower, so where moments are just setting in, a traction can be too high by a few per cent of the peak. PBEsol, RPBE and r²SCAN+rVV10 repeated the key energies, and the traction at r²SCAN's peak, as single points on its structures, strained to their own lattices, but for r²SCAN+rVV10, which is on r²SCAN's. The other functionals had the starting moments of r²SCAN's magnetic states, and tried no others. Bader's charges are from critic2. Neighbours are listed out to 2.95 Å, or to 1.22 times the nearest one's distance if that is more, and gaps are those on the k-mesh. There is no spin–orbit coupling, zero-point motion or temperature.", "known_errors": "The main method missed its check against published measurements, most of them taken from abstracts or at second hand: Griffith's toughness was off by 64% (1.3 MPa√m) at the median of 12 measured planes of metallic crystals, and too low in 9, as plastic flow adds to the real one, and the order was right in 60% of the pairs whose measurements differ by over 30%. The plane of lowest toughness was one that is seen to cleave most readily in 36 of 47 crystals. In a sample of planes, a finer k-mesh or a thicker slab moved the work by under 1%, but by 3% where a face reconstructs deeply. Single points in a second code, our DFT code, on the same structures gave most works within 2%, and all within about 4%. With dispersion a slab still attracts its images: twice the vacuum raised such functionals' works by up to 0.013 J/m², which is 3% of a layered crystal's. A harder search of the wider cells was then added wherever a wider form competes, except in metallic elements, but such a plane may have a still lower one. The traction is that of the cut of the lowest rigid work, and on the learned potential another cut's peak is over 10% lower in 4% of planes.", "rigid_work_of_separation_J_per_m2": {"r2SCAN": 3.86, "PBEsol": 3.86, "RPBE": 3.12, "r2SCAN+rVV10": 4.27}, "relaxed_work_of_separation_J_per_m2": {"r2SCAN": 3.79, "PBEsol": 3.79, "RPBE": 3.07, "r2SCAN+rVV10": 4.19}, "agreement_on_the_lowest_work": "The methods span 1.12 J/m², or 30% of their mean size.", "peak_traction_GPa": {"r2SCAN": 26.4, "PBEsol": 25.5, "RPBE": 22.0, "r2SCAN+rVV10": 27.3}, "agreement_on_the_traction": "The methods span 5.3 GPa, or 21% of their mean size.", "opening_at_the_peak_r2SCAN_ang": 0.55, "Griffith_toughness_r2SCAN_MPa_sqrt_m": [0.96, 1.0], "stiffness_along_the_normal_r2SCAN_GPa": 273, "cut": {"bonds_broken_in_the_cell": "4 Ni–Al of 2.42 Å, 4 Ni–Al of 2.52 Å, 2 Ni–Ni of 2.71 Å, 2 Al–Al of 2.72 Å, 4 Al–Al of 2.87 Å", "outermost_atoms": "2 Ni + 3 Al on both faces", "gap_between_its_atomic_planes_ang": 2.0, "bonds_broken_per_nm2": 47.5, "rigid_work_per_broken_bond_r2SCAN_eV": 0.51}, "perfect_crystal_r2SCAN": {"space_group": "P-3m1 (164)", "conventional_cell_to_which_the_indices_refer": {"a_ang": 4.002, "c_ang": 4.86, "gamma": 120.0}, "atoms": [{"element": "Ni", "neighbours_ang": "4 Al at 2.418, 1 Al at 2.441, 3 Al at 2.517, 3 Ni at 2.712", "bader_charge_e": -2.66}, {"element": "Al", "neighbours_ang": "6 Ni at 2.417, 6 Al at 2.874", "bader_charge_e": 1.83}, {"element": "Al", "neighbours_ang": "1 Ni at 2.420, 1 Ni at 2.441, 3 Ni at 2.517, 3 Al at 2.723, 3 Al at 2.874", "bader_charge_e": 1.74}]}, "rigid_opening_r2SCAN": {"columns": ["opening_ang", "energy_J_per_m2", "traction_GPa"], "rows": ["0 | 0.0 | 0.33", "0.15 | 0.119 | 14.2", "0.3 | 0.399 | 22.0", "0.45 | 0.76 | 25.8", "0.55 | 1.021 | 26.4", "0.6 | 1.152 | 26.2", "0.8 | 1.664 | 24.6", "1.05 | 2.23 | 20.5", "1.4 | 2.844 | 14.8", "1.9 | 3.401 | 7.43", "2.6 | 3.7 | 2.35", "3.6 | 3.833 | 0.47", "apart | 3.863 | –"]}, "starts_on_the_coarser_mesh_r2SCAN": [{"start": "the rigid cut", "work_J_per_m2": 3.79, "ended": "as the one given"}, {"start": "the rigid cut", "cut": {"bonds_broken_in_the_cell": "6 Ni–Al of 2.42 Å, 4 Ni–Al of 2.52 Å, 2 Ni–Ni of 2.71 Å, 2 Al–Al of 2.72 Å, 6 Al–Al of 2.87 Å", "outermost_atoms": "1 Al on the upper face and 2 Ni + 2 Al on the lower", "shape": "it shares one atomic plane's atoms between the sides"}, "work_J_per_m2": 4.67}, {"start": "the rigid cut", "cut": {"bonds_broken_in_the_cell": "5 Ni–Al of 2.42 Å, 1 Ni–Al of 2.44 Å, 5 Ni–Al of 2.52 Å, 2 Ni–Ni of 2.71 Å, 3 Al–Al of 2.72 Å, 5 Al–Al of 2.87 Å", "outermost_atoms": "1 Al on the upper face and 2 Ni + 2 Al on the lower", "shape": "it shares one atomic plane's atoms between the sides"}, "work_J_per_m2": 4.74}, {"start": "the potential's lowest", "cut": {"bonds_broken_in_the_cell": "5 Ni–Al of 2.42 Å, 1 Ni–Al of 2.44 Å, 5 Ni–Al of 2.52 Å, 2 Ni–Ni of 2.71 Å, 3 Al–Al of 2.72 Å, 5 Al–Al of 2.87 Å", "outermost_atoms": "1 Al on the upper face and 2 Ni + 2 Al on the lower", "shape": "it shares one atomic plane's atoms between the sides"}, "work_J_per_m2": 4.36}, {"start": "the potential's lowest", "cut": {"bonds_broken_in_the_cell": "5 Ni–Al of 2.42 Å, 1 Ni–Al of 2.44 Å, 5 Ni–Al of 2.52 Å, 2 Ni–Ni of 2.71 Å, 3 Al–Al of 2.72 Å, 5 Al–Al of 2.87 Å", "outermost_atoms": "1 Al on the upper face and 2 Ni + 2 Al on the lower", "shape": "it shares one atomic plane's atoms between the sides"}, "work_J_per_m2": 4.39}, {"start": "a shake of the best", "work_J_per_m2": 3.79}], "relaxed_slab_r2SCAN": {"work_function_eV": 4.81, "outermost_atoms_of_either_face": [{"element": "Al", "depth_ang": 0.0, "moved_outwards_ang": 0.04, "moved_sideways_ang": 0.0, "neighbours_ang": "2 Ni at 2.424, 2 Ni at 2.459, 2 Al at 2.881, 2 Al at 2.912", "bader_charge_e": 1.28}, {"element": "Al", "depth_ang": 0.05, "moved_outwards_ang": -0.01, "moved_sideways_ang": 0.04, "neighbours_ang": "1 Ni at 2.411, 1 Ni at 2.452, 1 Ni at 2.489, 1 Ni at 2.549, 1 Al at 2.646, 1 Al at 2.706, 1 Al at 2.874, 1 Al at 2.912", "bader_charge_e": 1.41}, {"element": "Ni", "depth_ang": 0.11, "moved_outwards_ang": -0.07, "moved_sideways_ang": 0.03, "neighbours_ang": "1 Al at 2.357, 1 Al at 2.411, 1 Al at 2.424, 2 Al at 2.451, 1 Al at 2.489, 2 Ni at 2.670", "bader_charge_e": -2.31}, {"element": "Al", "depth_ang": 2.01, "moved_outwards_ang": 0.03, "moved_sideways_ang": 0.0, "neighbours_ang": "2 Ni at 2.431, 1 Ni at 2.451, 1 Ni at 2.503, 1 Ni at 2.537, 1 Al at 2.706, 2 Al at 2.734, 1 Al at 2.871, 2 Al at 2.886", "bader_charge_e": 1.75}, {"element": "Al", "depth_ang": 2.05, "moved_outwards_ang": -0.01, "moved_sideways_ang": 0.0, "neighbours_ang": "2 Ni at 2.357, 2 Ni at 2.406, 2 Ni at 2.433, 6 Al at 2.870", "bader_charge_e": 1.86}], "structure": {"cell_ang": [[4.86, 0.0, 0.0], [0.0, 6.932, 0.0], [0.0, 0.0, 26.5]], "atoms_ang": ["Ni -0.686 1.143 6.322", "Ni -4.174 -1.143 6.322", "Al 0.000 3.466 6.211", "Al -3.137 1.119 6.256", "Al -1.723 -1.119 6.256", "Ni -0.720 4.607 8.266", "Ni -4.140 2.324 8.266", "Al 0.000 6.932 8.266", "Al -3.154 4.624 8.222", "Al -1.707 2.308 8.222", "Ni -0.713 8.087 10.252", "Ni -4.147 5.777 10.252", "Al 0.000 10.398 10.248", "Al -3.147 8.095 10.248", "Al -1.714 5.768 10.248", "Ni -0.710 11.553 12.253", "Ni -4.150 9.242 12.253", "Al 0.000 13.863 12.253", "Al -3.151 11.553 12.253", "Al -1.709 9.242 12.253", "Ni -0.710 15.019 14.254", "Ni -4.150 12.708 14.254", "Al 0.000 17.329 14.254", "Al -3.151 15.019 14.254", "Al -1.709 12.708 14.254", "Ni -0.713 18.484 16.255", "Ni -4.147 16.174 16.255", "Al 0.000 20.795 16.260", "Al -3.147 18.493 16.259", "Al -1.714 16.166 16.259", "Ni -0.720 21.937 18.241", "Ni -4.140 19.654 18.241", "Al 0.000 24.261 18.241", "Al -3.154 21.954 18.285", "Al -1.707 19.637 18.285", "Ni -0.686 25.404 20.185", "Ni -4.174 23.118 20.185", "Al 0.000 27.727 20.296", "Al -3.137 25.380 20.251", "Al -1.723 23.142 20.251"]}}, "run_times": ["r²SCAN relaxation of the crystal, in VASP (5 atoms): 418 s on 32 vCPUs (AMD EPYC).", "a search of cuts and their faces on the learned potential PET-MAD, 2 runs (40 atoms): 622 to 714 s each on 16 vCPUs (AMD EPYC).", "r²SCAN relaxation of a slab, in VASP, 6 runs (40 atoms): 2,082 to 13,880 s each on 32 vCPUs (AMD EPYC, Intel Xeon).", "r²SCAN trial of moments, in VASP (40 atoms): 2,732 s on 32 vCPUs (Intel Xeon).", "r²SCAN relaxation of a slab, from a shake, in VASP (40 atoms): 3,005 s on 32 vCPUs (AMD EPYC).", "r²SCAN single point of a slab, in VASP, 5 runs (40 atoms): 1,038 to 4,215 s each on 32 vCPUs (AMD EPYC).", "r²SCAN single point of the closed cell, in VASP (40 atoms): 2,712 s on 32 vCPUs (Intel Xeon).", "r²SCAN single point of a partly opened cut, in VASP, 11 runs (40 atoms): 1,137 to 3,156 s each on 32 vCPUs (AMD EPYC, Intel Xeon).", "PBEsol relaxation of the crystal, in VASP (5 atoms): 74 s on 32 vCPUs (AMD EPYC).", "PBEsol single point of the closed cell, in VASP (40 atoms): 1,274 s on 32 vCPUs (AMD EPYC).", "PBEsol single point of a slab, in VASP, 2 runs (40 atoms): 1,045 to 1,328 s each on 32 vCPUs (AMD EPYC).", "PBEsol single point of a partly opened cut, in VASP (40 atoms): 959 s on 32 vCPUs (AMD EPYC).", "RPBE relaxation of the crystal, in VASP (5 atoms): 88 s on 32 vCPUs (AMD EPYC).", "RPBE single point of the closed cell, in VASP (40 atoms): 1,448 s on 32 vCPUs (AMD EPYC).", "RPBE single point of a slab, in VASP, 2 runs (40 atoms): 1,381 to 2,553 s each on 32 vCPUs (AMD EPYC, Intel Xeon).", "RPBE single point of a partly opened cut, in VASP (40 atoms): 1,129 s on 32 vCPUs (Intel Xeon).", "r²SCAN+rVV10 single point of the closed cell, in VASP (40 atoms): 1,702 s on 32 vCPUs (AMD EPYC).", "r²SCAN+rVV10 single point of a slab, in VASP, 2 runs (40 atoms): 2,109 to 3,087 s each on 32 vCPUs (AMD EPYC, Intel Xeon).", "r²SCAN+rVV10 single point of a partly opened cut, in VASP (40 atoms): 2,315 s on 32 vCPUs (AMD EPYC).", "r²SCAN phonons and stiffness of the unstrained crystal, in VASP (30 atoms): 4,921 s on 32 vCPUs (AMD EPYC)."]}